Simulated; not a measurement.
{"formula": "Nd2Pt2O7", "space_group": "Fd-3m", "property": "surface energy and band edges", "of": {"face": "(3 3 1)", "terminations": ["O, with O at 0.10 Å and Nd3PtO4 at 0.40 Å beneath it as cut", "2 O, with O at 0.39 Å beneath it as cut"]}, "method": {"name": "r²SCAN on a slab", "program": "our DFT code", "known_error": "In our r²SCAN tests on ten faces, ionisation energies were 0.8 eV too low on average and up to 1.7 (MgO and ZnO), and seven faces' affinities 0.4 eV off on average and up to 1.2; the surface energy is untested."}, "notes": ["The band edges given are the crystal's own.", "The surface stress is rough: in our test on one face of a metal, it went from 0.8 to 1.9 N/m with the mesh and the thickness.", "The cut breaks 10.1 Nd–O (2.26 to 2.53 Å) and 7.6 Pt–O (2.04 Å) bonds per nm², for the two new faces together.", "The slab's two sides differ, so its energy and stress are their means, and any pair of numbers is in the order of the terminations.", "The band edges leave out the 4f levels of Nd, which may really lie in the gap and set the ionisation energy or the affinity.", "The slab is bare and stoichiometric. A learned potential (PET-OMat) chose its cut and starting positions, from which r²SCAN relaxed it, with its middle held. A reconstruction may have been missed.", "The values leave out spin–orbit coupling.", "The remaining notes are on the crystal's structure and ground state.", "Nd is calculated as trivalent, with its 4f electrons held in the core, so their moment and levels are left out. Its PAW file is pslibrary's, regenerated with an added f projector that was set by agreement with VASP.", "In our tests on compounds of Rh, Ir, Pd, Pt or Au with oxygen or a halogen, the gap in r²SCAN was typically 30 to 50% narrower than HSE06's, which may itself be too wide.", "The ground state's values with spin–orbit coupling are our DFT code's without it, plus the changes that VASP finds in r²SCAN, since our DFT code can't add it with our PAW files that hold 4f electrons in the core."], "caution": "Some of these results are doubtful; see the notes after them.", "structure": {"origin_choice": 2, "cell": {"a": 10.428}, "sites": [["Nd", "16c", 0, 0, 0], ["Pt", "16d", 0.5, 0.5, 0.5], ["O", "8a", 0.125, 0.125, 0.125], ["O", "48f", 0.4161, 0.125, 0.125]], "relaxed_in": "r²SCAN", "starting_structure": "a measured one from the Crystallography Open Database", "slab": {"atoms": 176, "thickness_A": 19.1, "surface_cell": {"a": 7.37, "b": 16.49, "gamma": 77.1}}}, "values": {"mean_surface_energy_J_per_m2": 1.52, "ionisation_energy_eV": [5.14, 5.45], "electron_affinity_eV": [3.76, 4.07], "work_function_eV": [5.01, 5.31], "mean_tensile_surface_stress_averaged_over_directions_N_per_m": 1.2, "outer_atoms_move_out_from_slab_middle_A": [{"O": -0.17}, {"O": -0.19}]}, "ground_state": {"method": "r²SCAN", "program": "our DFT code", "energy_above_hull_meV_per_atom": 0, "magnetic_order_without_4f_moments": "none"}, "notes_on_the_results": {"notes": ["Relaxing moves O atoms by up to 1.4 Å, so the values are of a face that has rearranged, and may no longer end as it was cut.", "The slab has no gap, because its faces have states of their own or charge passes between them. Moments or a larger reconstruction could open a gap and lower the energy.", "A calculation of the band edges in HSE06 failed.", "Another cut of this face gives 1.52 J/m², as the mean of its two sides."]}, "run_times": {"this_property": ["The learned potential PET-OMat, first guess at the structure, which DFT may not use (22 atoms): 9 s on 4 vCPUs (Intel Xeon).", "The learned potential PET-OMat, screening and relaxations of candidate slabs, 5 runs: from 96 s (at most 128 atoms, 1 face) to 3.5 min (at most 128 atoms, 7 faces) on 16 vCPUs, summing to 12 min.", "Our DFT code, r²SCAN single point, 26 runs: from 15 s (66 atoms, 6 k-points, cell with vacuum) to 18 min (176 atoms, 32 k-points, cell with vacuum) on 16 vCPUs, summing to 1.7 h.", "Our DFT code, r²SCAN single point, 4 runs: from 11 s (22 atoms, 36 k-points) to 40 s (44 atoms, 9 k-points, cell with vacuum) on 4 vCPUs, summing to 99 s.", "Our DFT code, r²SCAN relaxation in a fixed cell, 12 runs (cell with vacuum): from 25 s (44 atoms, 9 k-points, 9 steps) to 15 min (176 atoms, 15 k-points, 9 steps) on 16 vCPUs, summing to 45 min.", "Our DFT code, HSE06 single point, 2 runs: 28 s (22 atoms, 4×4×4 k-mesh) and 18 min (44 atoms, 9 k-points, cell with vacuum) on 16 vCPUs.", "Our DFT code, HSE06 single point (110 atoms, 6 k-points, cell with vacuum): 4.9 h on 32 vCPUs (Intel Xeon).", "Our DFT code, r²SCAN single point with band energies, 2 runs (22 atoms, bands at 1 k-point): 7 s (3×3×3 k-mesh) and 9 s (4×4×4 k-mesh) on 4 vCPUs (Intel Xeon).", "Our DFT code, r²SCAN single point with band energies (66 atoms, 64 k-points, bands at 16 k-points, cell with vacuum): 1.8 min on 16 vCPUs (AMD EPYC).", "Our DFT code, HSE06 single point, unfinished (66 atoms, 6 k-points, cell with vacuum): 5.0 h on 16 vCPUs (Intel Xeon).", "Our DFT code, HSE06 single point, out of memory (110 atoms, 6 k-points, cell with vacuum): 1.9 min on 16 vCPUs (Intel Xeon).", "Together these used 284 vCPU-hours.", "These runs were for 6 cuts of its faces together."]}}